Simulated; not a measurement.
{"formula": "Ni8RhTe8", "space_group": "Fm-3m", "property": "relaxed structure and formation energy", "method": {"name": "r²SCAN", "program": "dft", "known_error": "On compounds other than oxides and halides in our tests, it missed measured formation enthalpies by 0.06 eV per atom and volumes by 1.6% on average. Its competing phases and elements may have used any of our builds. Put on one zero, their energies agreed within 0.13 meV per atom in nine of ten, but about one magnetic run in fifty ended in another state."}, "notes": ["A learned potential took the relaxation's first steps, and DFT finished it. No distortion of lower symmetry was looked for, except any that an order of spins or orbitals brings, so the crystal may be unstable against one.", "The values with spin–orbit coupling rest on a further run, with no atom moved. All the others leave it out.", "The hull is built from a list of measured and predicted phases of these elements, in the same method. Most of those were relaxed by a learned potential and then loosely by DFT, which in a few left the potential's cell as it was.", "In our tests the cohesive energies of 22 transition metals missed by 0.4 eV per atom on average, and a compound carries its elements' errors in proportion.", "The states at the Fermi level are averaged over about 0.1 eV.", "A label such as Te1 counts that element's sites, in the structure's order.", "The formation energy is relative to ferromagnetic fcc Ni, fcc Rh and trigonal Te.", "Our list of phases has no other structure of this formula, so none was compared."], "structure": {"cell": {"a": 11.177}, "sites": [["Ni", "32f", 0.379, 0.379, 0.379], ["Rh", "4a", 0, 0, 0], ["Te", "8c", 0.25, 0.25, 0.25], ["Te", "24e", 0.2394, 0, 0]], "relaxed_in": "r²SCAN", "before_relaxation": {"source": "a guess, made by putting other elements into another crystal's structure, and relaxing or resizing it with learned potentials", "space_group": "Fm-3m", "cell": {"a": 11.157}, "sites": [["Ni", "32f", 0.3782, 0.3782, 0.3782], ["Rh", "4a", 0, 0, 0], ["Te", "8c", 0.25, 0.25, 0.25], ["Te", "24e", 0.2394, 0, 0]]}}, "values": {"formation_energy_eV_per_atom": -0.22, "energy_above_hull_meV_per_atom": 6, "cohesive_energy_eV_per_atom": 3.8, "band_gap_eV": 0.0, "states_at_fermi_level_per_eV_per_atom": 0.87, "unenhanced_sommerfeld_coefficient_mJ_per_K2_per_mol_of_atoms": 2.04, "density_g_per_cm3": 7.58, "volume_Å3_per_atom": 20.53, "magnetic_order": "none", "formation_energy_with_spin_orbit_eV_per_atom": -0.211, "band_gap_with_spin_orbit_eV": 0.0, "states_at_fermi_level_with_spin_orbit_per_eV_per_atom": 0.89, "dimensions_of_bonding": 3, "is_polar": false, "nearest_neighbours_Å": {"Ni–Te": 2.47, "Rh–Te": 2.68}, "neighbours": {"Ni": "4 Te (3 at 2.47 and 1 at 2.50 Å) and 3 Ni at 2.70 Å [NiTe₄ tetrahedron, angles 106 to 113°]", "Rh": "6 Te at 2.68 Å [RhTe₆ octahedron]", "Te1": "4 Ni at 2.50 Å", "Te2": "4 Ni at 2.47 Å and 1 Rh at 2.68 Å"}, "lowest_mixture_of_other_formulas": [{"formula": "Ni3Te2", "space_group": "R32", "share_of_atoms": 0.588, "formation_energy_eV_per_atom": -0.162, "structure_is_by_analogy": true}, {"formula": "Ni3Te4", "space_group": "Fd-3m", "share_of_atoms": 0.206, "formation_energy_eV_per_atom": -0.221, "structure_is_by_analogy": true}, {"formula": "NiRh2Te4", "space_group": "Fd-3m", "share_of_atoms": 0.206, "formation_energy_eV_per_atom": -0.417, "structure_is_by_analogy": true}], "energy_above_that_mixture_meV_per_atom": 6}, "notes_on_the_results": {"notes": ["Through its 4 Te, Ni shares edges with 3 Ni, and corners with 6 Ni (Ni–Te–Ni 102 to 109°) and 3 Rh. Through its 6 Te, Rh shares corners with 24 Ni.", "The Ni₃Te₂ in the mixture lies 14 meV per atom below a measured form, which is in space group P2_1/m (COD 1533591).", "The relaxed crystal is itself among the listed phases, one built by analogy with a form of Co₈RhS₈.", "Weak moments appear on a coarse mesh of k-points, but not on the finest."]}, "run_times": {"relaxation_and_ground_state": ["The learned potential PET-OMat, first guess at the structure, which DFT may not use (17 atoms): 10 s on 4 vCPUs (AMD EPYC).", "r²SCAN single point, 9 runs (17 atoms): from 11 s (5×5×5 k-mesh, light settings) to 53 s (5×5×5 k-mesh, spin-polarised, light settings) on 4 vCPUs (AMD EPYC), summing to 3.8 min.", "r²SCAN single point, 23 runs (spin-polarised): from 11 s to 63 s (both of those: 17 atoms, 5×5×5 k-mesh, light settings) on 16 vCPUs (AMD EPYC), summing to 12 min.", "r²SCAN relaxation (17 atoms, 5×5×5 k-mesh, spin-polarised, 5 steps): 17 s on 16 vCPUs (AMD EPYC).", "r²SCAN single point with band energies (17 atoms, 5×5×5 k-mesh, bands at 47 k-points): 14 s on 16 vCPUs (AMD EPYC).", "r²SCAN single point with density of states (17 atoms, 4×4×4 k-mesh, 8×8×8 k-mesh for the density of states): 26 s on 4 vCPUs (AMD EPYC).", "r²SCAN+SOC single point with density of states (17 atoms, 4×4×4 k-mesh, 8×8×8 k-mesh for the density of states): 27 s on 16 vCPUs (AMD EPYC).", "Together these used 3.7 vCPU-hours."]}}